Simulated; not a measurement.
{"formula": "Sr2Ag4Zn3Sn", "space_group": "P-4m2", "property": "Mössbauer parameters", "of": {"nucleus": "119Sn"}, "method": {"name": "r²SCAN", "program": "dft", "known_error": "In our tests its isomer shifts missed 27 measured ones by 0.12 mm/s on average, and its splittings were typically a quarter off, and too large for tin(II)."}, "notes": ["The parameters are for atoms at rest. Velocities are for the γ ray of 23.87 keV. The splitting has the sign of eQVzz, for the excited level's tabulated quadrupole moment Q of −132 mb (Stone, IAEA, INDC(NDS)-0833, 2021).", "The isomer shift is against CaSnO₃ or SnO₂, from the density at the nucleus by a straight line that is fitted to the measured shifts of 27 sites. How well it ranks similar crystals hasn't been tested.", "Spin–orbit coupling is left out, which can move the gradients at and beside Sn. In our tests it moved some heavy elements' by next to nothing, and Bi's in Bi₂Se₃ by over half."], "values": {"sites": {"Sn": {"isomer_shift_mm_per_s": 1.97, "quadrupole_splitting_mm_per_s": 0.94, "Vzz_1e21_V_per_m2": -11.4, "asymmetry": 0, "Vzz_axis": "along c"}}}, "structure": {"cell": {"a": 4.492, "c": 11.159}, "sites": [["Sr", "2g", 0, 0.5, 0.2459], ["Ag", "1a", 0, 0, 0], ["Ag", "1b", 0.5, 0.5, 0], ["Ag", "2g", 0, 0.5, 0.6459], ["Zn", "1c", 0.5, 0.5, 0.5], ["Zn", "2g", 0, 0.5, 0.8773], ["Sn", "1d", 0, 0, 0.5]], "relaxed_in": "r²SCAN", "starting_structure": "a calculated one from the Alexandria database"}, "ground_state": {"method": "r²SCAN", "program": "dft", "energy_above_hull_meV_per_atom": 82, "magnetic_order": "none"}, "notes_on_the_results": {"notes": ["By Löwdin's projections, Sn's valence shell holds 1.55 s and 3.41 p electrons, of which the p orbital along the axis of Vzz holds 1.18 electrons, and the two across it 1.11 each on average. These counts move charge from anions to cations, so they compare only between sites with like neighbours, and to about 0.03 electron. In our tests an imbalance of under 0.2 electron followed the gradient poorly. In a few test crystals an s electron was worth about +3.6 mm/s of shift, and a p electron −0.4."]}, "run_times": {"this_property": ["r²SCAN single point with electric field gradients (10 atoms, 1,690 k-points): 30 s on 16 vCPUs (AMD EPYC).", "r²SCAN single point with electric field gradients (10 atoms, 784 k-points): 58 s on 4 vCPUs (AMD EPYC).", "r²SCAN single point (10 atoms, 384 k-points): 38 s on 4 vCPUs (AMD EPYC).", "Together these used 14 vCPU-minutes."]}}